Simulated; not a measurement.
{"formula": "TlLaTeS", "space_group": "R-3m", "property": "orbital make-up of the electronic states", "method": {"name": "r²SCAN+rVV10, with Löwdin's projections of the states", "program": "our DFT code", "known_error": "In our tests on 61 crystals, our DFT code and VASP agreed within 0.05 eV on a centre and 1 point on a share nine times in ten, but another choice of orbitals often changes a share by 10 to 60% of itself, and typically moves a centre by 0.1 eV, or by 0.3 for an early metal's d and 0.7 for a metal's p."}, "notes": ["Our DFT code projects the states on free atoms' orbitals, made orthogonal by Löwdin's method, and our own script averages over energy, so counts and shares are approximate.", "A shell's centre is the mean energy of the middle 80% of its filled states, over all its element's atoms, and its marks are the means around their 10% and 90% points. Its count includes its share of the bonds, so a formally empty shell has one too.", "Energies are from the valence-band top, and states are counted down to −12 eV, or −17 for Tl 6s, Tl 6p, La 5d, Te 5s, Te 5p and S 3p. A shell may have gaps between its marks, so its centre is a mean and needn't be a level. Weight in a distant band can pull a mark far out, and the centre too.", "The shares of the highest filled and the lowest empty state are means over any states that are degenerate with them. Those within 0.3 eV can differ, since a flatter band nearby can outweigh that state.", "The rest of the states lies in shells that aren't named, such as most elements' outer s, or in no orbital, as between the atoms. Most metals' empty p shells aren't projected on, so their neighbours' counts and shares take in part of that weight.", "The d shell of La is wide enough to take in part of the neighbours' states, so its weight in the filled states can be too high.", "The f shell of La is empty in the free atom, so its count is mixed in from other states, and its weight in the filled states depends much on the projection.", "r²SCAN puts the empty f levels of La too low, so their share of the lowest empty states can be too high.", "These states are calculated without spin–orbit coupling, which would split Te 5p and Tl 6p.", "The remaining notes are on the crystal's structure and ground state.", "The gap in r²SCAN+rVV10 is typically 20 to 30% too narrow, by our tests.", "With spin–orbit coupling a gap in r²SCAN+rVV10 is usually too narrow, so it needn't be nearer the real one than the gap without."], "values": {"filled_shells": {"Tl 6s": {"electrons_per_atom": 1.8, "centre_eV": -5.0, "lower_mark_eV": -6.5, "upper_mark_eV": -1.1}, "Tl 6p": {"electrons_per_atom": 1.2, "centre_eV": null, "lower_mark_eV": null, "upper_mark_eV": -0.9}, "La 5d": {"electrons_per_atom": 1.8, "centre_eV": null, "lower_mark_eV": null, "upper_mark_eV": -1.2}, "La 4f": {"electrons_per_atom": 0.2, "centre_eV": -1.66, "lower_mark_eV": -4.4, "upper_mark_eV": -0.6}, "Te 5s": {"electrons_per_atom": 1.7, "centre_eV": -10.29, "lower_mark_eV": -11.3, "upper_mark_eV": -8.9}, "Te 5p": {"electrons_per_atom": 4.5, "centre_eV": -1.65, "lower_mark_eV": -4.1, "upper_mark_eV": -0.7}, "S 3p": {"electrons_per_atom": 4.7, "centre_eV": -2.51, "lower_mark_eV": -3.6, "upper_mark_eV": -1.2}}, "shares_within_0.3_eV_of_the_valence_band_top_percent": {"Te 5p": 53, "Tl 6s": 18, "S 3p": 14, "La 4f": 5, "La 5d": 4, "Tl 6p": 3, "the rest": 3}, "shares_within_0.3_eV_of_the_conduction_band_bottom_percent": {"Tl 6p": 59, "Te 5p": 16, "La 5d": 8, "Te 5s": 4, "Tl 6s": 4, "La 4f": 3, "S 3p": 1, "the rest": 6}, "shares_of_the_highest_filled_state_percent": {"Te 5p": 47, "S 3p": 24, "Tl 6s": 17, "La 4f": 5, "La 5d": 3, "Tl 6p": 1, "the rest": 2}, "shares_of_the_lowest_empty_state_percent": {"Tl 6p": 59, "Te 5p": 16, "La 5d": 13, "La 4f": 2, "Te 5s": 2, "Tl 6s": 1, "the rest": 7}}, "structure": {"cell": {"a": 4.692, "c": 41.762}, "sites": [["Tl", "6c", 0, 0, 0.197], ["La", "6c", 0, 0, 0.3774], ["Te", "6c", 0, 0, 0.0941], ["S", "6c", 0, 0, 0.3079]], "relaxed_in": "r²SCAN+rVV10", "starting_structure": "a calculated one from the Alexandria database"}, "ground_state": {"method": "r²SCAN+rVV10", "program": "our DFT code", "energy_above_hull_meV_per_atom": 31, "magnetic_order": "none"}, "notes_on_the_results": {"notes": ["Part of Tl 6p lies far down, among the s bands, which pull its lower mark down to −10.0 eV, and can pull its centre too, which comes out at −3.17 eV, so neither is given as a value.", "Part of La 5d lies far down, among the s bands, which pull its lower mark down to −11.1 eV, and can pull its centre too, which comes out at −3.39 eV, so neither is given as a value."]}, "run_times": {"this_property": ["Our DFT code, r²SCAN+rVV10 single point with density of states (8 atoms, 6×6×6 k-mesh, 14×14×14 k-mesh for the density of states): 23 s on 16 vCPUs (AMD EPYC)."]}}